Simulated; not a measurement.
{"formula": "V2Mo13", "space_group": "P-1", "property": "relaxed structure and formation energy", "method": {"name": "r²SCAN", "program": "dft", "known_error": "On alloys and other crystals with few anions or none in our tests, it missed measured formation enthalpies by 0.05 eV per atom and volumes by 1.5% on average. Its competing phases and elements may have used any of our builds. Put on one zero, their energies agreed within 0.13 meV per atom in nine of ten, but about one magnetic run in fifty ended in another state."}, "notes": ["A learned potential took the relaxation's first steps, and DFT finished it. No distortion of lower symmetry was looked for, except any that an order of spins or orbitals brings, so the crystal may be unstable against one.", "The hull is built from a list of measured and predicted phases of these elements, in the same method. Most of those were relaxed by a learned potential and then loosely by DFT, which in a few left the potential's cell as it was.", "In our tests the cohesive energies of 22 transition metals missed by 0.4 eV per atom on average, and a compound carries its elements' errors in proportion.", "The states at the Fermi level are averaged over about 0.1 eV.", "A label such as Mo1 counts that element's sites, in the structure's order.", "The formation energy is relative to bcc V and bcc Mo.", "Our list of phases has no other structure of this formula, so none was compared."], "values": {"formation_energy_eV_per_atom": -0.062, "energy_above_hull_meV_per_atom": 1, "cohesive_energy_eV_per_atom": 5.56, "band_gap_eV": 0.0, "states_at_fermi_level_per_eV_per_atom": 0.47, "unenhanced_sommerfeld_coefficient_mJ_per_K2_per_mol_of_atoms": 1.1, "density_g_per_cm3": 9.76, "volume_Å3_per_atom": 15.3, "magnetic_order": "none", "dimensions_of_bonding": 3, "is_polar": false, "nearest_neighbours_Å": {"V–Mo": 2.68, "Mo–Mo": 2.69}, "neighbours": {"V": "13 Mo (8 at 2.68 to 2.72 and 5 at 3.12 to 3.14 Å) and 1 V at 3.10 Å", "Mo1": "12 Mo (6 at 2.71, 2 at 2.72 and 4 at 3.13 Å) and 2 V at 3.13 Å", "Mo2": "12 Mo (6 at 2.69 to 2.73 and 6 at 3.10 to 3.16 Å) and 2 V at 2.71 Å", "Mo3": "2 V at 2.68 and 2.69 Å and 12 Mo (6 at 2.70 to 2.73 and 6 at 3.10 to 3.16 Å)", "Mo4": "13 Mo (8 at 2.70 to 2.73 and 5 at 3.12 to 3.15 Å) and 1 V at 3.12 Å", "Mo5": "3 V (2 at 2.69 and 1 at 3.13 Å) and 11 Mo (6 at 2.69 to 2.72 and 5 at 3.10 to 3.15 Å)", "Mo6": "11 Mo (7 at 2.69 to 2.71 and 4 at 3.12 to 3.15 Å) and 3 V (1 at 2.72, 1 at 3.12 and 1 at 3.14 Å)", "Mo7": "1 V at 2.70 Å and 13 Mo (7 at 2.71 to 2.73 and 6 at 3.12 to 3.15 Å)"}, "lowest_mixture_of_other_formulas": [{"formula": "VMo5", "space_group": "Cmmm", "share_of_atoms": 0.6, "formation_energy_eV_per_atom": -0.078, "structure_is_from": "Alexandria"}, {"formula": "VMo11", "space_group": "Immm", "share_of_atoms": 0.4, "formation_energy_eV_per_atom": -0.041, "structure_is_by_analogy": true}], "energy_above_that_mixture_meV_per_atom": 1}, "structure": {"cell": {"a": 5.189, "b": 6.992, "c": 6.997, "alpha": 66.42, "beta": 82.24, "gamma": 82.14}, "sites": [["V", "2i", 0.1321, 0.4665, 0.802], ["Mo", "1a", 0, 0, 0], ["Mo", "2i", 0.0655, 0.7312, 0.4012], ["Mo", "2i", 0.1987, 0.2025, 0.1981], ["Mo", "2i", 0.2657, 0.9313, 0.6004], ["Mo", "2i", 0.332, 0.6645, 0.001], ["Mo", "2i", 0.3991, 0.4011, 0.3999], ["Mo", "2i", 0.4657, 0.1346, 0.8003]], "relaxed_in": "r²SCAN", "before_relaxation": {"source": "a calculated one from the Open Quantum Materials Database", "space_group": "P-1", "cell": {"a": 5.2, "b": 7.015, "c": 7.023, "alpha": 66.41, "beta": 82.25, "gamma": 82.25}, "sites": [["V", "2i", 0.132, 0.4666, 0.8018], ["Mo", "1a", 0, 0, 0], ["Mo", "2i", 0.0654, 0.7308, 0.4014], ["Mo", "2i", 0.1987, 0.203, 0.1976], ["Mo", "2i", 0.2657, 0.9314, 0.6001], ["Mo", "2i", 0.3314, 0.6643, 0.001], ["Mo", "2i", 0.3997, 0.4013, 0.3995], ["Mo", "2i", 0.4654, 0.1349, 0.8003]]}}, "notes_on_the_results": {"notes": ["The relaxed crystal is itself among the listed phases, one from OQMD.", "No lower state came from starting with parallel or opposed spins."]}, "run_times": {"relaxation_and_ground_state": ["The learned potential PET-OMat, first guess at the structure, which DFT may not use (15 atoms): 8 s on 4 vCPUs (AMD EPYC).", "r²SCAN single point, 13 runs: from 7 s (15 atoms, 45 k-points, spin-polarised) to 49 s (30 atoms, 75 k-points, spin-polarised, light settings) on 16 vCPUs, summing to 5.5 min.", "r²SCAN relaxation, 2 runs (15 atoms): 21 s (175 k-points, 5 steps) and 55 s (420 k-points, 4 steps) on 16 vCPUs.", "r²SCAN single point with band energies (15 atoms, 200 k-points, bands at 517 k-points): 33 s on 16 vCPUs (AMD EPYC).", "Together these used 2.0 vCPU-hours."]}}